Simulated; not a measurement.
{"formula": "La4Ti9Si4O30", "space_group": "C2/m", "property": "electric field gradients and quadrupole couplings", "method": {"name": "r²SCAN+U (U = 1.4 eV on Ti)", "program": "dft", "known_error": "In our tests on 74 crystals, none a known magnet or with a U, 83 quadrupole couplings lay typically 10% from the measured ones, but small ones can be far off, and in four salts with nearly degenerate d orbitals Fe's Mössbauer splittings were mostly 1.6 to 3 times too large."}, "notes": ["The gradients are for atoms at rest. Vzz is the tensor's principal value of largest size. A coupling is the size of eQVzz/h, for the isotope's tabulated quadrupole moment Q (Stone, IAEA, INDC(NDS)-0833, 2021). A site's number counts its element's sites in the structure's order.", "The gradients are those of the magnetic state, whose order, uneven filling of the orbitals or slight distortion can give a site a gradient or an asymmetry that the structure's symmetry forbids. Where it makes a site's atoms differ, the largest is given. An NQR line leaves out the hyperfine field of that order, which would split it.", "The remaining notes are on the crystal's structure and ground state.", "r²SCAN+U can choose the wrong magnetic order, or give one to a crystal that really has none.", "A U can give moments to a compound with one d electron that really has none, as it does the metal SrVO₃, and VO₂, whose ions really pair."], "caution": "Some of these results are doubtful; see the notes after them.", "values": {"sites": {"La1": {"Vzz_1e21_V_per_m2": -8.8, "asymmetry": 0.96, "Vzz_axis": "towards a neighbouring O", "isotope": "139La", "quadrupole_coupling_size_MHz": 43.9, "highest_NQR_line_MHz": 8.47}, "La2": {"Vzz_1e21_V_per_m2": -11.5, "asymmetry": 0.71, "Vzz_axis": "towards a neighbouring O", "isotope": "139La", "quadrupole_coupling_size_MHz": 57.4, "highest_NQR_line_MHz": 11.6}, "Ti1": {"Vzz_1e21_V_per_m2": 1.61, "asymmetry": 0.18, "isotope": "49Ti", "quadrupole_coupling_size_MHz": 9.65, "highest_NQR_line_MHz": 2.06}, "Ti2": {"Vzz_1e21_V_per_m2": 3.28, "asymmetry": 0.27, "isotope": "49Ti", "quadrupole_coupling_size_MHz": 19.6, "highest_NQR_line_MHz": 4.17}, "Ti3": {"Vzz_1e21_V_per_m2": 3.15, "asymmetry": 0.19, "isotope": "49Ti", "quadrupole_coupling_size_MHz": 18.8, "highest_NQR_line_MHz": 4.02}, "Ti4": {"Vzz_1e21_V_per_m2": 4.62, "asymmetry": 0.18, "isotope": "49Ti", "quadrupole_coupling_size_MHz": 27.6, "highest_NQR_line_MHz": 5.9}, "Si1": {"Vzz_1e21_V_per_m2": 2.01, "asymmetry": 0.13}, "Si2": {"Vzz_1e21_V_per_m2": 2.65, "asymmetry": 0.99}, "O1": {"Vzz_1e21_V_per_m2": 1.98, "asymmetry": 0.23, "isotope": "17O", "quadrupole_coupling_size_MHz": 1.22, "highest_NQR_line_MHz": 0.363}, "O2": {"Vzz_1e21_V_per_m2": 3.96, "asymmetry": 0.24, "isotope": "17O", "quadrupole_coupling_size_MHz": 2.45, "highest_NQR_line_MHz": 0.727}, "O3": {"Vzz_1e21_V_per_m2": -2.33, "asymmetry": 0.74, "isotope": "17O", "quadrupole_coupling_size_MHz": 1.44, "highest_NQR_line_MHz": 0.399}, "O4": {"Vzz_1e21_V_per_m2": 1.93, "asymmetry": 0.18, "isotope": "17O", "quadrupole_coupling_size_MHz": 1.19, "highest_NQR_line_MHz": 0.356}, "O5": {"Vzz_1e21_V_per_m2": 4.37, "asymmetry": 0.74, "isotope": "17O", "quadrupole_coupling_size_MHz": 2.71, "highest_NQR_line_MHz": 0.748}, "O6": {"Vzz_1e21_V_per_m2": 8.65, "asymmetry": 0.03, "isotope": "17O", "quadrupole_coupling_size_MHz": 5.36, "highest_NQR_line_MHz": 1.61}, "O7": {"Vzz_1e21_V_per_m2": -2.34, "asymmetry": 0.73, "isotope": "17O", "quadrupole_coupling_size_MHz": 1.45, "highest_NQR_line_MHz": 0.4}, "O8": {"Vzz_1e21_V_per_m2": -2.68, "asymmetry": 0.41, "isotope": "17O", "quadrupole_coupling_size_MHz": 1.66, "highest_NQR_line_MHz": 0.483}, "O9": {"Vzz_1e21_V_per_m2": 4.33, "asymmetry": 0.27, "isotope": "17O", "quadrupole_coupling_size_MHz": 2.68, "highest_NQR_line_MHz": 0.793}, "O10": {"Vzz_1e21_V_per_m2": -2.66, "asymmetry": 0.6, "isotope": "17O", "quadrupole_coupling_size_MHz": 1.65, "highest_NQR_line_MHz": 0.466}, "O11": {"Vzz_1e21_V_per_m2": 4.41, "asymmetry": 0.21, "isotope": "17O", "quadrupole_coupling_size_MHz": 2.73, "highest_NQR_line_MHz": 0.812}}}, "structure": {"cell": {"a": 13.599, "b": 5.757, "c": 15.194, "beta": 111.03}, "sites": [["La", "4i", 0.1081, 0, 0.815], ["La", "4i", 0.3888, 0, 0.8102], ["Ti", "2a", 0, 0, 0], ["Ti", "4i", 0.0953, 0, 0.3811], ["Ti", "4i", 0.4383, 0, 0.616], ["Ti", "8j", 0.1682, 0.2347, 0.6101], ["Si", "4i", 0.2407, 0, 0.1789], ["Si", "4i", 0.3689, 0, 0.0354], ["O", "4i", 0.0768, 0, 0.6339], ["O", "4i", 0.1158, 0, 0.1221], ["O", "4i", 0.2303, 0, 0.3804], ["O", "4i", 0.2798, 0, 0.6341], ["O", "4i", 0.2966, 0, 0.9265], ["O", "4i", 0.3039, 0, 0.1068], ["O", "4i", 0.4271, 0, 0.3851], ["O", "8j", 0.0382, 0.2511, 0.285], ["O", "8j", 0.0562, 0.2689, 0.9323], ["O", "8j", 0.1159, 0.2462, 0.4745], ["O", "8j", 0.2267, 0.2622, 0.76]], "relaxed_in": "r²SCAN+U (U = 1.4 eV on Ti)", "starting_structure": "a calculated one from the Materials Project"}, "ground_state": {"method": "r²SCAN+U", "program": "dft", "energy_above_hull_meV_per_atom": 0, "magnetic_order": "ferromagnetic", "kind_of_order_is_decided_in_this_method": false}, "notes_on_the_results": {"notes": ["At Ti1, Ti2, Ti3, Ti4, Si1, Si2, O1, O2, O3, O4, O5, O6, O7, O8, O9, O10 and O11, a coarser mesh of k-points may change the gradient by up to a quarter, or by 0.04 × 10²¹ V/m² where it is small.", "Where the asymmetry is near 1, Vzz's sign and axis say little.", "The remaining notes are on the crystal's structure and ground state.", "The magnetic order is undecided, since the lowest states are too close to rank with confidence.", "The electrons with a U may settle in several states, and this is the lowest that a search found in this cell.", "The ground state's Fermi level lies about 1.3 eV above a gap of about 1.8 eV, with 4 electrons between them for every 47 atoms.", "The crystal comes out as a metal with its U, which suits insulators: a U favours moments, and an order of charges or orbitals that would open a gap can be missed."]}, "run_times": {"this_property": ["r²SCAN+U single point with electric field gradients, 2 runs (47 atoms, spin-polarised): 95 s (120 k-points) and 3.5 min (200 k-points) on 16 vCPUs (AMD EPYC)."]}}